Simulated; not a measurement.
{"formula": "In2Cr3O8", "space_group": "C2/m", "property": "surface energy and work function", "of": {"face": "(1 0 0)", "termination": "In, with 2 O at 1.07 Å beneath it as cut"}, "method": {"name": "r²SCAN on a slab", "program": "dft", "known_error": "In our r²SCAN tests on four faces of Fe and Ni, work functions were 0.25 to 1.0 eV too low, and Fe's mean surface energy matched measurement; other magnets' are untested."}, "notes": ["The slab was started in the crystal's magnetic order, and no other was tried at the face.", "The surface stress is rough: in our test on one face of a metal, it went from 0.8 to 1.9 N/m with the mesh and the thickness.", "The moments are sizes, for each element's outermost atoms, however deep those lie. Each is within a sphere whose radius is about 0.4 of its atom's shortest bond, so a change in that bond at the face changes the value by that alone.", "The cut breaks 20.7 In–O (2.25 to 2.26 Å) bonds per nm², for the two new faces together.", "The slab's atoms weren't shaken in DFT, so any distortion that orders the orbitals at the face may have been missed. In our tests with a U on six faces whose ions have a choice of orbitals, shaking lowered two surface energies, by 12 and 23%.", "The slab is bare and stoichiometric. A learned potential (PET-OMat) chose its cut and starting positions, from which r²SCAN relaxed it. A reconstruction may have been missed, and no other thickness was tried.", "The remaining notes are on the crystal's structure and ground state.", "Without a U, r²SCAN can turn an insulating oxide or halide with moments into a metal.", "r²SCAN can give a metal moments that are too large, or that the real one lacks, and can choose the wrong order."], "caution": "Some of these results are doubtful; see the notes after them.", "values": {"surface_energy_J_per_m2": 1.4, "work_function_eV": 4.57, "tensile_surface_stress_averaged_over_directions_N_per_m": -3.5, "outer_atoms_move_out_from_slab_middle_A": {"In": -0.72}, "moment_within_spheres_of_topmost_atoms_μB": {"Cr": 2.11}, "their_moment_within_spheres_in_the_crystal_μB": {"Cr": 2.17}}, "structure": {"cell": {"a": 10.593, "b": 5.884, "c": 4.932, "beta": 109.98}, "sites": [["In", "4i", 0.2769, 0, 0.8377], ["Cr", "2a", 0, 0, 0], ["Cr", "4h", 0, 0.2578, 0.5], ["O", "4i", 0.1048, 0, 0.417], ["O", "4i", 0.3987, 0, 0.5756], ["O", "8j", 0.1161, 0.2244, 0.9006]], "relaxed_in": "r²SCAN", "starting_structure": "a calculated one from the Alexandria database", "slab": {"atoms": 52, "thickness_A": 19.9, "surface_cell": {"a": 4.93, "b": 5.88, "gamma": 90.0}}}, "ground_state": {"method": "r²SCAN", "program": "dft", "energy_above_hull_meV_per_atom": 21, "magnetic_order": "antiferromagnetic", "kind_of_order_is_decided_in_this_method": false}, "notes_on_the_results": {"notes": ["In r²SCAN+U (U = 1 eV on Cr) the crystal is a metal. Here it's relaxed and cut without the U, which our slabs keep only for closed shells, or for magnets with a clear gap. The slab's d or f electrons may still have settled in other orbitals than the crystal's, which isn't checked directly.", "The remaining notes are on the crystal's structure and ground state.", "The magnetic order is undecided, since the lowest states are too close to rank with confidence."]}, "run_times": {"this_property": ["The learned potential PET-OMat, first guess at the structure, which DFT may not use (26 atoms): 11 s on 4 vCPUs (AMD EPYC).", "The learned potential PET-OMat, screening and relaxations of candidate slabs, 5 runs: from 80 s (at most 96 atoms, 1 face) to 12 min (at most 156 atoms, 7 faces) on 16 vCPUs (AMD EPYC), summing to 21 min.", "r²SCAN relaxation in a fixed cell, 3 runs (spin-polarised, cell with vacuum, 6 steps): from 5.3 min (52 atoms, 56 k-points) to 7.8 min (78 atoms, 32 k-points) on 16 vCPUs (Intel Xeon), summing to 21 min.", "r²SCAN single point, 6 runs (spin-polarised): from 49 s (26 atoms, 770 k-points) to 14 min (78 atoms, 60 k-points, cell with vacuum) on 16 vCPUs, summing to 39 min.", "Together these used 22 vCPU-hours.", "These runs were for 3 cuts of its faces together."]}}